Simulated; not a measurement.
{"formula": "Yb3SbBr3", "space_group": "Pm-3m", "property": "plasma frequency and Fermi velocity", "method": {"name": "r²SCAN+rVV10", "program": "The DFT code and BoltzTraP2 26.3.1", "known_error": "In our tests on 28 metals, its plasma frequencies missed the measured ones by 13% in the median and were mostly too high, most of all in the magnets Fe and FeSn, at 1.7 and 2.6 times the measured."}, "notes": ["BoltzTraP2 interpolated the bands from 1785 irreducible k-points. The sums over the Fermi surface are at 300 K, without spin–orbit coupling. The plasma frequency is Drude's, unscreened. All electrons are taken to have one mean free path λ, which isn't calculated. Correlations that make electrons heavier are left out.", "r²SCAN+rVV10 puts ytterbium's filled 4f states too high, so the real crystal may be a semiconductor, with no Fermi surface.", "The remaining notes are on the crystal's structure and ground state.", "r²SCAN binds trivalent Yb too weakly, by about 0.6 eV for each Yb atom beyond its usual error, and divalent YbCl₂ by 0.4, in our tests against measurement."], "caution": "Some of these results are doubtful; see the notes after them.", "structure": {"cell": {"a": 5.984}, "sites": [["Yb", "3c", 0, 0.5, 0.5], ["Sb", "1b", 0.5, 0.5, 0.5], ["Br", "3d", 0.5, 0, 0]], "relaxed_in": "r²SCAN+rVV10", "starting_structure": "a calculated one from the Open Quantum Materials Database"}, "values": {"plasma_frequency_eV": 0.41, "rms_fermi_velocity_1e5_m_per_s": 1.93, "resistivity_times_mean_free_path_1e-16_ohm_m2": 675}, "ground_state": {"method": "r²SCAN+rVV10", "program": "dft", "energy_above_hull_meV_per_atom": 17, "magnetic_order": "none"}, "notes_on_the_results": {"notes": ["On their own k-mesh, these sums have 0.053 states per eV and atom at the Fermi level.", "In this method it has few carriers, whose number rests on a slight overlap of the bands, so these figures are only rough.", "The remaining notes are on the crystal's structure and ground state.", "r²SCAN puts ytterbium's filled 4f states too high, which often closes a gap. In that functional the crystal's electrons nearly fill whole bands, so the real one may well be a semiconductor.", "Spin–orbit coupling takes the ground state's density of states at the Fermi level from 0.09 to 5.19 per eV per atom. So large a change may come from a sharp peak, and is then unreliable."]}, "run_times": {"this_property": ["r²SCAN+rVV10 single point with band energies, 2 runs (7 atoms, 256 k-points): 15 s (bands at 28 k-points) and 19 s (bands at 56 k-points) on 4 vCPUs (Intel Xeon).", "r²SCAN+rVV10 single point with band energies, 10 runs (7 atoms, 256 k-points): from 7 s (bands at 110 k-points) to 30 s (bands at 892 k-points) on 16 vCPUs, summing to 2.8 min.", "BoltzTraP2, band interpolation and Boltzmann transport, 6 runs (7 atoms, 24 bands): from 9 s (56 irreducible k-points) to 66 s (1,785 irreducible k-points) on 4 vCPUs (AMD EPYC), summing to 2.1 min.", "Together these used 55 vCPU-minutes."]}}